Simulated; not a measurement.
{"formula": "ZrS2", "space_group": "P-3m1", "property": "point defect", "of": {"defect": "Nd on Zr's site"}, "method": {"name": "HSE06 supercell at one k-point, with the atoms held where r²SCAN+rVV10 left them after a search in PBEsol, and corrected for its size, with the 4f electrons of Nd held in the core, as many as Nd³⁺ has", "program": "VASP 6.6.1, with our DFT code for the band gap and the permittivities, and pydefect 0.10.1 for the correction", "known_error": "This sort of defect wasn't checked systematically, but donors' levels deeper than 0.1 eV were 0.3 eV from measured ones on average, and anion vacancies' 0.5 eV; any level at which the 4f shell of Nd gains or loses an electron is missing, and so is any charge that needs one."}, "notes": ["Charges from +3 to −1 were calculated, in a supercell of 54 atoms whose images lie 11.0 Å apart. There, at one mean-value k-point, away from Γ, VASP relaxed 16 defect structures with PBEsol, and then, with r²SCAN+rVV10, the best at each charge that the defect held. A relaxation stops, often at its first step in the second functional, once it is predicted to gain under 4 meV more in the first or 8 meV in the second, and that gain is counted. One that runs out of steps may have up to 50 meV left. The size correction (after Kumagai and Oba) uses a static permittivity of 6 to 43 by axis.", "The 4f electrons of Nd are held in the core, so any band edge, level or trapping that they would bring is left out.", "The remaining notes are on the crystal's structure and ground state.", "A crystal with this formula and space group has been made, but this one began from another, predicted structure, and needn't have the same arrangement of atoms.", "The gap in r²SCAN+rVV10 is typically 20 to 30% too narrow, by our tests."], "structure": {"cell": {"a": 3.674, "c": 5.862}, "sites": [["Zr", "1a", 0, 0, 0], ["S", "2d", "1/3", "2/3", 0.2461]], "relaxed_in": "r²SCAN+rVV10", "starting_structure": "a guess, made by putting other elements into another crystal's structure, and relaxing or resizing it with learned potentials"}, "values": {"host_band_gap_eV": 1.68, "stable_charges": [3, -1], "transition_levels": [{"charges": "+3/-1", "above_valence_band_eV": 0.52, "below_conduction_band_eV": 1.16}]}, "ground_state": {"method": "r²SCAN+rVV10", "program": "our DFT code", "energy_above_hull_meV_per_atom": 0, "magnetic_order": "none"}, "notes_on_the_results": {"notes": ["VASP then ran HSE06 on four of the defect's structures and on the perfect cell, with the atoms held. Those are the states that were stable in r²SCAN or might become so, and the hybrid hasn't tested any other charge. The valence-band top is the perfect cell's highest level, moved by r²SCAN's step from its k-point to the true top, and the gap of 1.7 eV is HSE06's by our DFT code.", "As the Fermi level rises through the gap, the defect's charge goes from +3 to −1. (+3/−1) lies 0.52 eV above the valence-band top and 1.16 eV below the conduction-band bottom. It takes more than one electron at once (negative U), and there the charge +2 lies 0.44 eV higher, +1 lies 0.42 eV higher and 0 lies 0.49 eV higher by a hydrogen-like estimate.", "Counting from the valence-band top, the study from r²SCAN+rVV10's energies, in the same gap, has (+3/−1) at 0.46 eV.", "At a charge of −1, it has 6 S at 2.76 Å, where Zr had 6 S at 2.57 Å. At a charge of +3, it has 7 S at 2.63 to 3.15 Å, where Zr had 6 S at 2.57 Å (of which 2 S are now 3.35 to 4.51 Å away), and lies 2.3 Å off the site, and 2 S atoms have moved 1.2 to 1.5 Å off their sites, and two S have formed a bond of 2.11 Å.", "At a charge of +3 it has moved so far that it is really an interstitial beside a vacancy. This Nd has no valence electron left to give once the defect's charge is −1, so at +3 the further holes are on the host's atoms. Only the nearest neighbours are listed, so longer bonds may be left out.", "The remaining notes are on the crystal's structure and ground state.", "The crystal's relaxation began in space group P-3m1 with 9 atoms in the primitive cell, and ended within 0.03 Å of a smaller cell in that group."]}, "run_times": {"this_property": ["Our DFT code, r²SCAN single point, 2 runs (3 atoms): 3 s (144 k-points) and 4 s (700 k-points) on 4 vCPUs (AMD EPYC).", "Our DFT code, r²SCAN single point with band energies, 2 runs (3 atoms, 144 k-points): 4 s (bands at 41 k-points) and 6 s (bands at 127 k-points) on 4 vCPUs (AMD EPYC).", "Our DFT code, HSE06 single point with band energies (3 atoms, 288 k-points, bands at 3 k-points): 15 s on 16 vCPUs (Intel Xeon).", "Our DFT code, r²SCAN single point with band energies (3 atoms, 288 k-points, bands at 4 k-points): 4 s on 4 vCPUs (Intel Xeon).", "Our DFT code, r²SCAN DFPT Γ-point phonons, permittivity and Born charges with their ground state (3 atoms, 288 k-points, further k-points of its own for the field's response): 17 s on 4 vCPUs (Intel Xeon).", "pydefect, finite-size charge corrections, 25 runs: 2 to 4 s each on 4 vCPUs, summing to 61 s.", "Its runs, timed or not, include those on the perfect crystal, and the semilocal search for the defect's structures."]}}